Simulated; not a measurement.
{"material": "amorphous SiO₂/largely crystalline HfO₂ with an oxide layer of Sn, at 3.6×10¹⁴ cations/cm²", "family": "thinner and thicker dipole layers between amorphous silica and largely crystalline hafnia", "design": {"dopant": "Sn", "codopant": null, "share": 50, "cations": 4}, "added_cations_1e14_per_cm2": {"Sn": 3.63}, "method": "Learned potentials made this structure. NEP89 quenched the two films, and PET-MAD relaxed them, and then, with every mass set to 25 u, melted the middle of the stack at 5000 K, held it at 3200 K for 4.5 ps, cooled it to 1400 K in 9 ps and then to 100 K, and relaxed it. r²SCAN at 500 eV (PAW, Γ point, dipole correction) then relaxed it for up to 12 steps, towards 0.12 eV/Å. Atoms tagged 0 stayed where the potentials put them, and those tagged 2 moved as one body. The undoped stacks' and crystalline oxides' values were calculated beforehand in the DFT code, with the same PAW files. A threshold shift is the vacuum step of a blank, which is the same stack with a layer of HfO₂, less this stack's. The blank's layer has as many cations as this one. What HSE06 adds to the blank is taken from a blank with eight. No cell was tested for whether bonds still join the silica to the hafnia.", "check_against_measurements": "At this dose the method failed its check. With La, Al and Y, mean shifts from the blank were 0.165 V off, where predicting no shift gives 0.166, though the three came out in the measured order. From the stack with no layer, which wasn't the check's zero, they were 0.05 V off. The measured values were interpolated or scaled from other doses, and the other elements and quantities are unchecked at this one. No measured shift was compared for Sn.", "limits": "There is no silicon channel, gate metal or fixed charge, and the layer was put at the interface by hand. The potentials have no explicit long-range electrostatics. PET-MAD's energies favour large dipoles more than r²SCAN's do, so it probably exaggerates differences between layers. The slab's free faces can set its gap. The melt's height is fixed by an assumed volume for each oxide, which the added thickness mostly repeats.", "note": "This is one small glass. Its step scatters from glass to glass by 0.6 to 1.2 V, depending on the layer, so only the mean of many is a prediction. A state's shares are as the DFT code divides it among the atoms, and another division would give other shares.", "zero_of_the_shifts": "The blank only adds HfO₂ to HfO₂, which should shift nothing, yet its vacuum step lies 0.21 ± 0.05 V from that of the stack with no layer, for an unknown cause. So the zero of these shifts is unsure by about that much, and those from the blank were mostly more negative than the measured ones. This layer's mean shift is negative from the blank and positive from the stack with no layer, so the calculation doesn't show which way it moves a threshold.", "threshold_shift_of_all_cells_V": {"mean": -0.082, "standard_error": 0.066, "cells": 118, "mean_from_the_stack_with_no_layer": 0.111}, "r2SCAN": {"vacuum_step_hafnia_less_silica_eV": -1.367, "slab_gap_eV": 3.004, "highest_filled_state_shares": {"O": 0.95, "Si": 0.0, "Hf": 0.04, "Sn": 0.0}, "lowest_empty_state_shares": {"O": 0.57, "Si": 0.03, "Hf": 0.05, "Sn": 0.36}, "threshold_shift_V": 0.451, "largest_force_left_eV_per_angstrom": 0.402, "dopants": {"Sn": {"effective_coordination_number": 4.63, "oxygen_bond_angstrom": 2.02, "share_of_its_oxygens_on_Si": 0.25, "share_of_its_oxygens_on_Hf": 0.69}}, "Si_O_Si_bridges": 46, "oxygens_on_one_Si": 4, "O_O_bonds": 0}, "structure_from_the_learned_potentials": {"cell_angstrom": [10.5, 10.5, 28.0], "elements": "O Si O O O O O O Si Si O O O Si O O O Si O O Si O O O Si Si O Si Si Si Si O O O O O O Si Si O Si O Si O O O O O Si Si O O O Si O O O Si O O Si O Si O O Si Si O O O O O Hf O O O Hf O O O O O O O O O Hf O Hf O O O O O O O Hf O O O O O Hf O Hf O O O Hf O Hf Hf Hf O O O Hf O Hf Hf O O O Hf Hf O Hf O Hf O O Hf O O O Hf O Hf Hf Hf O Hf O O Sn Sn O O Sn O O O O O Sn O", "tags": "110000110001111101010001101100011000100010010101110001001001010101101000212111222211222212122122111221111212222212121111211221222122111112122111111111111111", "positions_angstrom": [[0.256, 4.294, 12.016], [0.837, 1.141, 9.457], [7.84, 9.416, 5.771], [8.157, 5.403, 7.561], [1.144, 0.239, 6.018], [3.814, 4.537, 5.759], [7.109, 8.874, 10.268], [6.518, 0.885, 9.897], [5.002, 1.686, 6.294], [2.759, 5.348, 6.721], [5.724, 2.92, 5.548], [5.756, 9.15, 12.517], [4.595, 9.466, 10.245], [4.258, 9.1, 11.82], [8.104, 4.651, 12.342], [6.811, 6.839, 11.868], [7.448, 3.324, 9.069], [9.439, 5.114, 11.541], [1.737, 1.59, 8.14], [3.587, 7.671, 12.286], [8.158, 5.497, 5.933], [0.932, 2.723, 5.82], [3.029, 6.828, 6.14], [9.264, 4.979, 9.941], [9.891, 8.186, 11.807], [9.995, 9.21, 8.824], [9.915, 8.51, 10.246], [1.605, 3.423, 11.631], [6.322, 9.556, 6.338], [4.019, 7.942, 6.756], [8.679, 4.283, 8.611], [5.056, 5.599, 10.151], [9.818, 6.608, 11.975], [1.177, 5.092, 6.62], [6.14, 9.698, 7.955], [0.122, 8.522, 5.775], [2.067, 3.054, 13.155], [4.744, 5.787, 8.618], [5.435, 4.437, 6.002], [9.903, 0.354, 8.873], [6.732, 5.47, 12.742], [5.652, 0.36, 5.677], [0.051, 3.935, 6.398], [6.671, 5.895, 14.287], [9.838, 3.474, 7.793], [5.087, 2.997, 10.225], [8.956, 8.503, 7.811], [3.159, 10.182, 12.349], [1.547, 10.227, 12.149], [6.16, 2.316, 9.222], [4.578, 7.365, 8.192], [5.369, 8.294, 5.924], [9.338, 4.465, 5.444], [7.06, 8.431, 11.83], [8.583, 6.984, 5.533], [2.973, 9.179, 6.665], [0.982, 2.466, 10.444], [1.333, 9.26, 6.622], [5.412, 1.902, 7.839], [2.949, 4.209, 11.101], [9.041, 8.372, 6.189], [6.556, 8.909, 15.215], [1.845, 1.586, 6.521], [8.526, 8.805, 12.444], [5.596, 4.886, 7.565], [4.574, 4.3, 11.024], [6.047, 9.861, 9.555], [3.397, 1.702, 6.111], [0.853, 8.684, 12.436], [3.217, 5.222, 8.304], [0.969, 8.95, 8.179], [6.674, 5.241, 5.304], [6.545, 7.684, 22.27], [1.347, 0.023, 10.553], [0.001, 5.945, 22.643], [4.148, 5.974, 18.9], [7.94, 9.509, 16.463], [9.518, 0.988, 16.984], [2.443, 9.441, 22.69], [5.248, 9.433, 22.64], [2.762, 4.186, 20.867], [0.042, 4.197, 20.68], [4.214, 9.401, 19.022], [6.631, 2.358, 18.868], [2.444, 5.935, 22.684], [8.017, 0.687, 20.879], [6.543, 0.684, 22.267], [7.689, 9.438, 22.696], [0.274, 4.163, 18.582], [0.048, 0.688, 20.683], [9.349, 9.818, 15.084], [10.494, 2.448, 22.634], [2.767, 0.686, 20.875], [4.121, 4.13, 17.094], [5.298, 7.678, 20.682], [8.02, 7.691, 20.886], [2.79, 9.403, 16.927], [6.928, 4.136, 17.074], [1.618, 0.843, 16.424], [5.291, 4.183, 20.674], [2.437, 2.44, 22.685], [4.073, 0.662, 17.055], [5.56, 0.546, 18.477], [9.504, 9.495, 19.032], [2.967, 2.413, 17.295], [0.05, 7.702, 20.69], [9.368, 2.44, 19.072], [8.014, 4.192, 20.873], [3.882, 5.935, 21.157], [7.685, 2.437, 22.685], [9.132, 5.941, 21.17], [1.294, 4.19, 22.263], [2.93, 5.95, 17.188], [5.297, 0.68, 20.679], [1.436, 9.57, 18.445], [5.247, 5.929, 22.635], [5.514, 7.679, 18.595], [1.509, 5.693, 18.588], [0.133, 7.788, 18.466], [8.088, 5.835, 17.553], [5.242, 2.436, 22.632], [1.614, 7.573, 17.01], [6.472, 6.861, 16.9], [1.3, 7.691, 22.273], [1.294, 0.69, 22.268], [1.046, 6.018, 14.202], [3.883, 9.436, 21.162], [7.69, 5.934, 22.694], [9.127, 2.441, 21.16], [6.754, 5.867, 19.071], [10.499, 9.449, 22.654], [3.878, 2.437, 21.156], [4.112, 2.421, 18.996], [9.057, 7.687, 17.136], [6.96, 0.848, 16.85], [8.072, 2.47, 17.453], [9.407, 4.237, 17.143], [6.54, 4.185, 22.262], [0.205, 0.666, 18.564], [9.136, 9.441, 21.174], [2.768, 7.689, 20.878], [5.53, 4.155, 18.581], [0.777, 0.665, 13.164], [9.502, 5.981, 19.062], [0.09, 0.816, 15.054], [0.993, 4.066, 14.507], [2.494, 9.076, 14.959], [6.699, 9.3, 18.295], [5.527, 7.24, 15.228], [1.776, 4.082, 16.376], [5.419, 4.55, 12.387], [10.091, 2.732, 14.814], [1.425, 2.437, 18.589], [4.188, 7.825, 16.97], [2.373, 7.438, 13.885], [3.733, 6.35, 14.967]]}, "structure_after_r2SCAN": {"cell_angstrom": [10.5, 10.5, 28.0], "elements": "O Si O O O O O O Si Si O O O Si O O O Si O O Si O O O Si Si O Si Si Si Si O O O O O O Si Si O Si O Si O O O O O Si Si O O O Si O O O Si O O Si O Si O O Si Si O O O O O Hf O O O Hf O O O O O O O O O Hf O Hf O O O O O O O Hf O O O O O Hf O Hf O O O Hf O Hf Hf Hf O O O Hf O Hf Hf O O O Hf Hf O Hf O Hf O O Hf O O O Hf O Hf Hf Hf O Hf O O Sn Sn O O Sn O O O O O Sn O", "tags": "110000110001111101010001101100011000100010010101110001001001010101101000212111222211222212122122111221111212222212121111211221222122111112122111111111111111", "positions_angstrom": [[0.296, 4.183, 12.025], [0.873, 1.113, 9.453], [7.84, 9.416, 5.771], [8.157, 5.403, 7.561], [1.144, 0.239, 6.018], [3.814, 4.537, 5.759], [7.248, 8.916, 10.224], [6.56, 0.882, 9.89], [5.002, 1.686, 6.294], [2.759, 5.348, 6.721], [5.724, 2.92, 5.548], [5.802, 8.73, 12.468], [4.735, 9.334, 10.185], [4.316, 8.862, 11.694], [8.23, 4.512, 12.279], [7.018, 6.644, 11.525], [7.448, 3.324, 9.069], [9.552, 5.05, 11.501], [1.737, 1.59, 8.14], [3.546, 7.487, 12.076], [8.158, 5.497, 5.933], [0.932, 2.723, 5.82], [3.029, 6.828, 6.14], [9.329, 4.969, 9.907], [9.997, 8.112, 11.781], [9.995, 9.21, 8.824], [9.946, 8.479, 10.229], [1.657, 3.326, 11.752], [6.322, 9.556, 6.338], [4.019, 7.942, 6.756], [8.679, 4.283, 8.611], [5.013, 5.567, 10.153], [9.993, 6.528, 11.933], [1.177, 5.092, 6.62], [6.14, 9.698, 7.955], [0.122, 8.522, 5.775], [2.081, 3.104, 13.33], [4.744, 5.787, 8.618], [5.435, 4.437, 6.002], [9.903, 0.354, 8.873], [6.886, 5.389, 12.57], [5.652, 0.36, 5.677], [0.051, 3.935, 6.398], [6.992, 6.006, 14.048], [9.838, 3.474, 7.793], [5.105, 2.968, 10.224], [8.956, 8.503, 7.811], [3.315, 10.039, 12.176], [1.712, 10.127, 11.965], [6.171, 2.306, 9.215], [4.578, 7.365, 8.192], [5.369, 8.294, 5.924], [9.338, 4.465, 5.444], [7.186, 8.243, 11.682], [8.583, 6.984, 5.533], [2.973, 9.179, 6.665], [1.072, 2.363, 10.526], [1.333, 9.26, 6.622], [5.412, 1.902, 7.839], [3.002, 4.093, 11.203], [9.041, 8.372, 6.189], [6.915, 9.271, 14.85], [1.845, 1.586, 6.521], [8.58, 8.612, 12.424], [5.596, 4.886, 7.565], [4.603, 4.259, 11.042], [6.134, 9.857, 9.539], [3.397, 1.702, 6.111], [0.926, 8.693, 12.357], [3.217, 5.222, 8.304], [0.969, 8.95, 8.179], [6.674, 5.241, 5.304], [7.385, 7.734, 21.832], [1.484, -0.082, 10.386], [0.842, 5.996, 22.206], [4.984, 6.048, 18.488], [8.504, 9.427, 16.061], [10.105, 0.65, 16.732], [3.283, 9.492, 22.253], [6.088, 9.483, 22.202], [3.602, 4.236, 20.429], [0.882, 4.248, 20.243], [5.014, 9.471, 18.581], [7.463, 2.422, 18.366], [3.284, 5.986, 22.247], [8.858, 0.738, 20.442], [7.384, 0.735, 21.829], [8.53, 9.488, 22.259], [1.134, 4.242, 18.138], [0.889, 0.739, 20.246], [9.859, 9.727, 14.634], [11.334, 2.499, 22.197], [3.608, 0.737, 20.438], [4.934, 4.168, 16.694], [6.139, 7.729, 20.244], [8.86, 7.742, 20.448], [3.556, 9.495, 16.585], [7.862, 4.221, 16.623], [2.203, 0.864, 16.145], [6.131, 4.234, 20.236], [3.278, 2.491, 22.248], [4.77, 0.73, 16.633], [6.33, 0.673, 18.039], [10.364, 9.492, 18.682], [3.727, 2.473, 16.938], [0.89, 7.753, 20.253], [10.182, 2.597, 18.47], [8.854, 4.243, 20.436], [4.722, 5.986, 20.719], [8.525, 2.488, 22.248], [9.972, 5.992, 20.732], [2.134, 4.24, 21.826], [3.738, 5.966, 16.855], [6.137, 0.73, 20.241], [2.259, 9.567, 18.098], [6.087, 5.979, 22.198], [6.353, 7.79, 18.184], [2.317, 5.818, 18.312], [0.98, 7.801, 18.083], [8.921, 6.005, 17.037], [6.083, 2.487, 22.195], [2.404, 7.575, 16.582], [7.485, 7.335, 16.358], [2.14, 7.742, 21.836], [2.135, 0.74, 21.831], [1.289, 6.019, 14.145], [4.724, 9.487, 20.725], [8.53, 5.985, 22.257], [9.968, 2.492, 20.723], [7.526, 6.0, 18.499], [11.34, 9.5, 22.217], [4.718, 2.488, 20.718], [4.955, 2.455, 18.564], [9.962, 7.773, 16.745], [7.635, 0.92, 16.367], [8.881, 2.435, 16.842], [10.418, 4.614, 16.458], [7.38, 4.236, 21.824], [0.988, 0.668, 18.166], [9.976, 9.492, 20.737], [3.609, 7.739, 20.441], [6.408, 4.2, 18.127], [1.088, 0.748, 12.899], [10.259, 5.961, 18.611], [0.62, 0.702, 14.821], [1.049, 4.133, 14.714], [3.058, 9.151, 14.652], [7.515, 9.448, 17.992], [6.048, 7.53, 14.84], [2.455, 4.121, 16.225], [5.528, 4.507, 12.358], [10.284, 2.542, 14.988], [2.248, 2.466, 18.275], [4.986, 7.89, 16.607], [2.677, 7.36, 13.918], [4.265, 6.42, 14.731]]}, "run_times": ["melt and quench of 2 cells with the learned potential PET-MAD, 64 runs (156 atoms): 2,024 to 5,084 s each on 4 vCPUs (AMD EPYC, Intel Xeon).", "r²SCAN relaxation, 128 runs (156 atoms): 91 to 918 s each on 16 vCPUs (AMD EPYC, Intel Xeon).", "HSE06 single point, 4 runs (156 atoms): 401 to 711 s each on 16 vCPUs (AMD EPYC, Intel Xeon)."]}